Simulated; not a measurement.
{"formula": "Cs6CdCl8", "space_group": "Fm-3m", "property": "band gap", "method": {"name": "HSE06, without phonons or spin–orbit coupling, but for the values that name the coupling", "program": "dft"}, "values": {"band_gap_eV": 5.21, "gap_type": "indirect", "valence_top_at": "L", "conduction_bottom_at": "Γ", "least_direct_gap_eV": 5.27, "least_direct_gap_at": "Γ", "band_gap_with_spin_orbit_eV": 5.2}, "structure": {"cell": {"a": 13.566}, "sites": [["Cs", "24d", 0, 0.25, 0.25], ["Cd", "4a", 0, 0, 0], ["Cl", "8c", 0.25, 0.25, 0.25], ["Cl", "24e", 0.1978, 0, 0]], "relaxed_in": "r²SCAN+rVV10", "starting_structure": "a calculated one, made by putting other elements into a structure from the Materials Project or the Crystallography Open Database and relaxing it with the learned potential PET-OMat"}, "ground_state": {"method": "r²SCAN+rVV10", "program": "dft", "energy_above_hull_meV_per_atom": 64, "band_gap_eV": 4.43, "magnetic_order": "none"}, "notes_on_the_results": {"notes": ["The gap with spin–orbit coupling is HSE06's, less the 0.01 eV that the coupling takes from the gap in r²SCAN on this structure."], "on_the_method": {"known_error": "In our tests on ten ionic halides to which it gave 4 to 6 eV, HSE06 was 1.1 to 2.6 eV narrower than the measured band gap."}}, "run_times": {"this_property": ["HSE06 single point with band energies (15 atoms, 2×2×2 k-mesh, bands at 1 k-point): 10 s on 16 vCPUs (Intel Xeon 6975P-C).", "r²SCAN single point, 2 runs (15 atoms): 12 s (16 k-points) and 12 s (4×4×4 k-mesh) on 4 vCPUs (Intel Xeon).", "r²SCAN single point with band energies, 2 runs (15 atoms, 16 k-points): 8 s (bands at 16 k-points) and 15 s (bands at 22 k-points) on 4 vCPUs (AMD EPYC 9R45).", "r²SCAN+SOC single point with band energies (15 atoms, 16 k-points, with a search for the band edges over many further k-points): 13 s on 16 vCPUs (Intel Xeon).", "Together these used 9.3 vCPU-minutes.", "Of these, the runs added for a study of the band edges with spin–orbit coupling (methods run: r²SCAN, r²SCAN+SOC) used 6.6 vCPU-minutes.", "A calculation may also rest on runs that weren't added for it."]}}